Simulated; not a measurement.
{"formula": "AgCu2SbSe4", "space_group": "I-42m", "property": "lattice thermal conductivity", "of": {"temperature_K": 300}, "method": {"name": "the phonons' Boltzmann equation with three-phonon, four-phonon and isotope scattering but none by electrons, and wave-like tunnelling between branches, on forces from r²SCAN", "program": "The DFT code, phono3py 4.13 and FourPhonon 1.3, with our own scripts for the force constants", "known_error": "In our test of r²SCAN near 300 K on 7 crystals with such strongly damped phonons, it was typically a factor of 1.4 from the measured value, and mostly too low. None of those was a metal or a magnet, or held hydrogen."}, "notes": ["Ag and Cu are ordered here on sites with like surroundings, over which a real sample may mix them at random. The conductivity is the ordered model's. Scattering by disorder is left out, so the disordered alloy's may be several times lower, above all where it mixes unlike masses.", "The conductivity is a mean over directions, for the perfect lattice as it is at 0 K, whether or not that survives to this temperature.", "The force constants were fitted to the forces in 140 randomly displaced supercells, without the long-range forces of Born charges, which need a gap.", "In r²SCAN the crystal has no gap, or one of under 0.1 eV. Heat that electrons carry, which is most of a good metal's, is left out, and so is their scattering of phonons. In our test, InAs, InSb and black phosphorus, whose calculated gaps are under 0.1 eV, came within 13% of their measured conductivities. Cu, TiC and θ-TaN came within 15% of the lattice's part in published calculations that have that scattering, but W was 4 times as high. Al was about 2 to 3.5 times as high as published even without it. TiN, HfN, TaC and NbC, which were checked for their high values, were 4 to 9 times as high as published lattice parts.", "The strongest bonds set the cubic forces' share, which says little of a loosely held atom.", "The carriers' medians are weighted by the heat that each mode carries, and that of the free path needn't be the product of the other two. These medians follow whichever modes still carry the heat, so more scattering can raise them.", "Branches are counted from the lowest at each wavevector.", "The phonons' mesh has 1,210 wavevectors, and a listed mode's share of the heat is that of all its equivalent wavevectors together. The modes nearest Γ also stand for the longer waves that the mesh misses, so their shares, and those of the lowest frequencies, depend on the mesh. The four-phonon rates are sampled at random, so the lifetime and share of a mode that is scattered mostly that way can be far off.", "Tunnelling between branches is in the conductivity, and is left out of the shares of the heat and of the medians.", "The grains' walls are taken to scatter every phonon. The values by axis within one grain have the bulk crystal's tunnelling.", "The heat capacity and the diffusivity too are the vibrations' alone.", "The supercells' electrons are smeared by 0.2 eV, which weakens any anomaly that comes from the Fermi surface.", "Wavevectors q are in the reciprocal axes of the conventional cell.", "The values leave out spin–orbit coupling.", "The remaining notes are on the crystal's structure and ground state.", "r²SCAN puts Cu's and Ag's filled d levels too high, so such a compound's gap is typically 0.6 to 1.1 eV too narrow, and can close."], "caution": "Some of these results are doubtful; see the notes after them.", "structure": {"cell": {"a": 5.849, "c": 11.297}, "sites": [["Ag", "2a", 0, 0, 0], ["Cu", "4d", 0, 0.5, 0.25], ["Sb", "2b", 0, 0, 0.5], ["Se", "8i", 0.245, 0.245, 0.3594]], "relaxed_in": "r²SCAN", "starting_structure": "a calculated one from the Alexandria database"}, "values": {"conductivity_W_per_m_K": 1.2, "conductivity_by_axis_W_per_m_K": {"a": 1.3, "b": 1.3, "c": 1.0}, "isotopically_pure_conductivity_W_per_m_K": 1.2, "conductivity_in_100_nm_grains_W_per_m_K": 0.85, "conductivity_by_axis_within_one_100_nm_grain_W_per_m_K": {"a": 0.95, "b": 0.95, "c": 0.66}, "frequency_below_which_heat_is_carried_in_100_nm_grains_cm-1": {"50%": 35, "90%": 89}, "percent_of_heat_by_the_lowest_three_branches_in_100_nm_grains": 54, "lattice_thermal_diffusivity_mm2_per_s": 0.74, "isochoric_heat_capacity_MJ_per_m3_K": 1.65, "heat_carriers": {"median_free_path_nm": 30, "median_speed_km_per_s": 1.6, "median_lifetime_ps": 18, "percent_of_heat_capacity_that_carries_half_the_heat": 0.49}, "frequency_below_which_heat_is_carried_cm-1": {"50%": 22, "90%": 81}, "percent_of_heat_by_frequency_cm-1": {"0 to 10": 2, "10 to 20": 39, "20 to 30": 19, "30 to 40": 7, "40 to 50": 9, "50 to 60": 7, "60 to 70": 3, "70 to 80": 3, "80 to 90": 4, "90 to 100": 3, "over 100": 3}, "percent_of_heat_by_branch": {"1": 31, "2": 28, "3": 9, "4": 5, "5": 9, "6": 3, "7 to 24": 16}, "modes_that_carry_the_most_heat": [{"branch": 2, "at": "q = (1/11, 0, 0)", "equivalent_wavevectors": 4, "frequency_cm-1": 11, "speed_km_per_s": 2.1, "lifetime_ps": 150, "percent_of_heat": 7.6}, {"branch": 1, "at": "q = (1/11, 0, 1/5)", "equivalent_wavevectors": 8, "frequency_cm-1": 11, "speed_km_per_s": 1.4, "lifetime_ps": 130, "percent_of_heat": 5.1}, {"branch": 3, "at": "q = (0, 0, 1/5)", "equivalent_wavevectors": 2, "frequency_cm-1": 21, "speed_km_per_s": 3.5, "lifetime_ps": 50, "percent_of_heat": 4.1}, {"branch": 1, "at": "q = (1/11, 0, 0)", "equivalent_wavevectors": 4, "frequency_cm-1": 10, "speed_km_per_s": 1.9, "lifetime_ps": 92, "percent_of_heat": 3.8}, {"branch": 2, "at": "q = (1/11, 0, 1/5)", "equivalent_wavevectors": 8, "frequency_cm-1": 16, "speed_km_per_s": 1.9, "lifetime_ps": 43, "percent_of_heat": 3.4}, {"branch": 2, "at": "q = (1/11, 1/11, 1/5)", "equivalent_wavevectors": 8, "frequency_cm-1": 15, "speed_km_per_s": 1.5, "lifetime_ps": 78, "percent_of_heat": 3.1}, {"branch": 1, "at": "q = (1/11, 1/11, 0)", "equivalent_wavevectors": 4, "frequency_cm-1": 10, "speed_km_per_s": 1.3, "lifetime_ps": 140, "percent_of_heat": 2.5}, {"branch": 1, "at": "q = (2/11, 1/11, 0)", "equivalent_wavevectors": 8, "frequency_cm-1": 19, "speed_km_per_s": 1.9, "lifetime_ps": 38, "percent_of_heat": 2.3}], "heat_capacity_weighted_anharmonic_linewidth_percent_of_frequency": 6.8, "cubic_forces_at_classical_thermal_displacements_percent_of_harmonic": 26, "four_phonon_percent_of_heat_carrying_phonons_scattering": 28, "tunnelling_percent_of_conductivity": 10}, "ground_state": {"method": "r²SCAN", "program": "dft", "energy_above_hull_meV_per_atom": 15, "magnetic_order": "none"}, "notes_on_the_results": {"notes": ["The conductivity would be 49% higher without four-phonon scattering, and 1% lower in the relaxation-time approximation.", "Our own correction for the longest sound waves, which phono3py's mesh samples poorly, gives 14% of the conductivity.", "Tunnelling isn't calculated again for the mean values without four-phonon scattering, with one isotope of each element and in grains, but is held at 0.13 W/(m K).", "By the fitted force constants, the lowest optical mode at Γ is 33 cm⁻¹, moving the atoms mostly perpendicular to c, with 42% of its kinetic energy on Ag, 33% on Se and 25% on Cu; and the lowest mode of the waves that double the cell, at the zone-boundary point q = (0, 0, 1), is 33 cm⁻¹, moving the atoms mostly perpendicular to c, with 46% of its kinetic energy on Se, 40% on Cu and 10% on Ag. Under 40 cm⁻¹ the fit can be off by tens of cm⁻¹, and can hide a weak instability.", "At 300 K its phonons are strongly damped. Heat then also shifts their frequencies, which is left out, and can change the value by a third or more.", "A separate calculation of its harmonic spectrum, by frozen waves, found no imaginary mode at its own wavevectors."]}, "run_times": {"this_property": ["Drawing of randomly displaced supercells: 1 s on 4 vCPUs (AMD EPYC).", "r²SCAN single point, 144 runs: from 14 s (24 atoms, 40 k-points) to 86 s (40 atoms, 60 k-points) on 16 vCPUs, summing to 74 min.", "phono3py and FourPhonon, phonon Boltzmann transport with three-phonon scattering and randomly sampled four-phonon processes, after a fit of force constants to given forces (8 atoms, 1,210 three-phonon q-points): 3.7 min on 16 vCPUs (AMD EPYC).", "Together these used 21 vCPU-hours."]}}